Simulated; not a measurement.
{"formula": "LaRhAl6", "space_group": "P4/mmm", "property": "surface energy and work function", "of": {"face": "(1 0 0)", "terminations": ["LaRhAl2, with 4 Al at 2.14 Å beneath it as cut", "4 Al, with LaRhAl2 at 2.14 Å beneath it as cut"]}, "method": {"name": "r²SCAN on a slab", "program": "dft", "known_error": "In our r²SCAN tests, work functions were 0.2 eV too low on average and up to 0.7 (37 faces of 16 crystals), and five elements' mean surface energies within 21% of measurement; compounds' are untested."}, "notes": ["The surface stress is rough: in our test on one face of a metal, it went from 0.8 to 1.9 N/m with the mesh and the thickness.", "The cut breaks 16.7 Al–Al (2.67 to 3.03 Å), 16.7 La–Al (3.28 to 3.56 Å) and 5.6 Rh–Al (2.53 Å) bonds per nm², for the two new faces together.", "The slab's two sides differ, so its energy and stress are their means, and any pair of numbers is in the order of the terminations.", "The slab is bare and stoichiometric. A learned potential (PET-OMat) chose its cut and starting positions, from which r²SCAN relaxed it, with its middle held. A reconstruction may have been missed, and no other thickness was tried."], "values": {"mean_surface_energy_J_per_m2": 1.37, "work_function_eV": [3.78, 4.59], "mean_tensile_surface_stress_averaged_over_directions_N_per_m": 1.5, "outer_atoms_move_out_from_slab_middle_A": [{"La": -0.09, "Rh": -0.05, "Al": -0.02}, {"Al": {"least": -0.11, "greatest": 0.19}}]}, "structure": {"cell": {"a": 4.282, "c": 8.408}, "sites": [["La", "1a", 0, 0, 0], ["Rh", "1b", 0, 0, 0.5], ["Al", "2h", 0.5, 0.5, 0.1492], ["Al", "4i", 0, 0.5, 0.3387]], "relaxed_in": "r²SCAN", "starting_structure": "a calculated one from the Open Quantum Materials Database", "slab": {"atoms": 24, "thickness_A": 12.8, "surface_cell": {"a": 4.28, "b": 8.41, "gamma": 90.0}}}, "ground_state": {"method": "r²SCAN", "program": "dft", "energy_above_hull_meV_per_atom": 17, "magnetic_order": "none"}, "run_times": {"this_property": ["The learned potential PET-OMat, first guess at the structure, which DFT may not use (8 atoms): 6 s on 4 vCPUs (AMD EPYC).", "The learned potential PET-OMat, screening and relaxations of candidate slabs, 3 runs (at most 112 atoms): from 30 s (1 face) to 4.8 min (12 faces) on 16 vCPUs (AMD EPYC), summing to 5.8 min.", "r²SCAN relaxation in a fixed cell, 4 runs (cell with vacuum): from 14 s (16 atoms, 81 k-points, 4 steps) to 41 s (32 atoms, 45 k-points, 5 steps) on 16 vCPUs (Intel Xeon), summing to 2.0 min.", "r²SCAN single point, 5 runs: from 15 s (16 atoms, 728 k-points) to 33 s (32 atoms, 65 k-points, cell with vacuum) on 16 vCPUs (Intel Xeon), summing to 2.1 min.", "r²SCAN single point, 3 runs (8 atoms): from 22 s (1,352 k-points) to 46 s (1,430 k-points) on 4 vCPUs (Intel Xeon), summing to 1.7 min.", "Together these used 2.8 vCPU-hours.", "These runs were for 4 cuts of its faces together."]}}